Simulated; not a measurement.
{"reaction": "[WO(OH)₃(H₂O)₂] + C₄H₆O₆ ⇌ [WO(C₄H₄O₆)(OH)(H₂O)] + 3 H₂O", "what": "Exchange of hydroxide, oxide or water for C₄H₆O₆, to give W(V) with 1 × L-tartrate, at a net charge of 0", "ligand": {"name": "L-tartrate", "as_a_neutral_molecule": "C₄H₆O₆", "SMILES_without_its_movable_protons,_and_with_its_donors_numbered": "[O-:2]C(=[O:3])[C@H]([O-:1])[C@@H]([O-:6])C([O-:4])=[O:5]"}, "about": "An equilibrium in water at 25 °C and infinite dilution, of the sort that decides what wet etches, cleans and polishes dissolve and keep in solution. A complex here has one central atom, and is given in its lowest form found, with whatever number of bound waters that has. Ions and ligands are crossed to fill series, so many of these species would really precipitate, polymerise or react further, or form too slowly to be seen, and none of that is considered.", "series": ["Exchange of hydroxide, oxide or water for C₄H₆O₆, to give M(V) with 1 × L-tartrate, at a net charge of 0", "Exchange of hydroxide, oxide or water for L, with a charge of 0, to give W(V) with 1 × L, at a net charge of 0", "Exchange of hydroxide, oxide or water for C₄H₆O₆, to give W(V) with n × L-tartrate, at a net charge of 0", "Exchange of hydroxide, oxide or water for C₄H₆O₆, to give W(V) with 1 × L-tartrate, at a net charge of q"], "method": {"solvent": "There are two models of the water, both inside a continuum. The fuller one gives each solute 12 explicit outer waters, beyond any that are bound to its centre. The other has no outer waters. The continuum has no hydrogen bonds, and hydrates small or highly charged ions too weakly, so without outer waters a reaction that neutralises charge is often too favourable by many powers of ten.", "structures": "The learned potential OrbMol-v2, with a cheap continuum and corrections from DFT, searched the number of bound waters, the donors, the protons' places, the shape and the conformation. The lowest forms were then relaxed in B3LYP-D4 by PySCF, in C-PCM water with SMD's radii, with def2-SVP on H to F, def2-TZVP on heavier atoms (less the main groups' f functions), and diffuse functions on N, chalcogens and halogens. They were ranked by their free energy in ωB97M-V, the main method, less 8 kJ/mol for each bound water, which is our estimate of its gain from outer waters. The lowest was given outer waters, as were any close second and any likely form with one or two more bound waters, which may last only among outer ones. The lowest of those was then taken, by that method and the potential's vibrations, or by DFT's own where those were in doubt. It's used in every method. The model with no outer waters uses the form from which that cluster was begun, which needn't be its own lowest. Except under its clusters, a species is described below as it is with no outer waters.", "outer_waters": "The learned potential searched about 250 arrangements of the outer waters on that form, and B3LYP-D4 relaxed the whole of the likeliest cluster in which the solute keeps its protons and ligands. Its vibrations are from one-sided differences of DFT's forces, less the potential's estimate of their anharmonic error. A solute X has the chemical potential of X(H₂O)₁₂, less that of (H₂O)₁₂ at a twelfth of the liquid's concentration. One minimum so stands for the liquid's many arrangements. Bound waters may come off as it relaxes, which leaves more than 12 outer ones, and those further ones are subtracted at water's own chemical potential. The solute's conformation isn't searched again among the waters, so it may keep an inner hydrogen bond that they would really open. A free ligand, or an ion with only water's ligands, usually has the mean of two or three independent searches. Any CCSD(T) value with outer waters is ωB97M-V's, plus what CCSD(T) changes in the reaction without them, in which each proton is for this counted as H₃O⁺ less H₂O. There is none if a species has another form among the waters.", "free_energies": "All methods share the terms for nuclear motion: a rigid rotor with B3LYP-D4's unscaled harmonic vibrations, from differences of its forces, with Grimme's free-rotor entropy for modes under about 100 cm⁻¹. Small imaginary wavenumbers, which waters' nearly free turns often give, count as real. The terms include the spin's multiplicity and the symmetry number, which for a complex and its clusters is that of its donors on the nearest ideal polyhedron, halved if it's chiral and its ligand isn't. A linear complex has the whole molecule's, if that is larger. Other forms, conformers and orbital degeneracy aren't counted. Solutes are at 1 mol/L, and water is the pure liquid.", "stand_ins": "So it searched again, with a closed-shell element standing in for the centre, for the outer waters of [WO(OH)₃(H₂O)₂], and for the outer waters of [WO(C₄H₄O₆)(OH)(H₂O)]. DFT relaxed both results with the real element, and the second was taken if it was clearly lower or a new form.", "energies": "Final energies are single points by PySCF, in the def2-TZVPD basis with density fitting, in SMD's continuum of water at 25 °C, with SMD18's radii for Br and I and at least 2 Å for each metal. Elements past Kr have def2's scalar-relativistic core potentials, and there is no other relativity, no spin–orbit coupling and no counterpoise correction. The second continuum is C-PCM, with 1.2 times the van der Waals radii (1.32 Å for H, and at least 2.4 Å for metals) and no surface tensions. The values in a vacuum are on the same structures. There most ions with two or more negative charges don't bind their last electrons, which only the basis holds in. Open shells are unrestricted. Several fillings of the centre's open shell were tried where its levels lie close.", "water": "With outer waters, a water molecule's chemical potential is the step from (H₂O)₁₂ to (H₂O)₁₃, by the means of about 16 searches of each. Without them, it's that of one molecule in the continuum, at 55.34 mol/L.", "properties": "Charges, spins and Wiberg's bond orders are of ωB97M-V's orbitals in SMD, in intrinsic atomic orbitals that are built on the free atoms' Hartree–Fock orbitals. The frontier levels are that calculation's too, where the lowest empty one is often a diffuse state, and the dipole is about the centre of mass.", "tests": "Of 464 species that were searched again with twice the starts, 13 came out over 14 kJ/mol lower with outer waters, which is 2.5 powers of ten in a constant, and 13 as much higher. The largest fall was 25 kJ/mol. Of 925 searches of outer waters on ions that had several, 1 ended over 25 kJ/mol above their middle one, or the lower of two. Such a stray is left out, but wouldn't be noticed in a complex with a ligand, which nearly always has only one. In 189 reactions with no outer waters, ωB97M-V/def2-QZVPPD was 2.9 kJ/mol from the main method on average (4.2% of their free energies' mean size). In 189 reactions with no outer waters, ωB97M-V by Psi4 was 0.9 kJ/mol from the main method on average (1.3% of their free energies' mean size).", "runs": "The runs below include those on rival forms, whose warnings needn't apply to the forms that are used."}, "results": [{"model": "with 12 outer waters", "equation": "[WO(OH)₃(H₂O)₂] + C₄H₆O₆ ⇌ [WO(C₄H₄O₆)(OH)(H₂O)] + 3 H₂O", "known_error": "We found too few measured constants of this sort to check it. As a rough guide, this is the check of our binding constants. Against 553 binding constants that were measured, or follow from measured constants, ωB97M-V's values with 12 outer waters were 2.5 powers of ten off on average (50% of their mean size), with a mean error of +1.8.", "scatter": "Independent searches of one solute's outer waters scatter by about 6 kJ/mol, which here is a standard deviation of about 1.4 in the value.", "log₁₀ K of exchange": {"ωB97M-V": 3.5, "PBE0-D3(BJ)": 6.8, "r²SCAN-D4": 4.2}, "agreement": "The 3 methods agree in sign, and span 3.3, or 94% of ωB97M-V's value. They share the structures and the model of the water, whose errors aren't in that spread."}, {"model": "with no outer waters", "equation": "[WO(OH)₃(H₂O)₂] + C₄H₆O₆ ⇌ [WO(C₄H₄O₆)(OH)(H₂O)] + 3 H₂O", "known_error": "We found too few measured constants of this sort to check it. As a rough guide, this is the check of our binding constants. Against 553 binding constants that were measured, or follow from measured constants, ωB97M-V's values with no outer waters were 9.3 powers of ten off on average (185% of their mean size), with a mean error of +9.3.", "log₁₀ K of exchange": {"ωB97M-V": 5.4, "PBE0-D3(BJ)": 6.9, "r²SCAN-D4": 5.4, "LC-ωPBE-D3(BJ)": 6.8}, "agreement": "The 4 methods agree in sign, and span 1.5, or 28% of ωB97M-V's value. They share the structures and the model of the water, whose errors aren't in that spread.", "in_another_continuum": {"ωB97M-V in C-PCM": 2.7}}], "free_energy's_parts_kJ_per_mol": {"ωB97M-V energy in a vacuum": 39.6, "ωB97M-V SMD solvation": -36.4, "B3LYP-D4 nuclear motion, with spin and symmetry": -34.2, "total with no outer waters": -30.9, "ωB97M-V change to the model with outer waters": 10.9, "total with 12 outer waters": -20.0}, "species": [{"species": "[WO(OH)₃(H₂O)₂]", "spin": "doublet", "spins_tried": ["doublet"], "ωB97M-V_⟨S²⟩": 0.754, "coordination_number": 6, "shape": "distorted octahedral", "opposite_each_other": ["H₂O and O", "H₂O and OH", "OH and OH"], "bonds_to_the_centre": [{"donor": "O", "B3LYP-D4_lengths_Å": [1.729], "ωB97M-V_bond_orders": [1.73]}, {"donor": "OH", "B3LYP-D4_lengths_Å": [1.953, 1.985, 1.991], "ωB97M-V_bond_orders": [0.77, 0.68, 0.67]}, {"donor": "H₂O", "B3LYP-D4_lengths_Å": [2.185, 2.422], "ωB97M-V_bond_orders": [0.32, 0.18]}], "ωB97M-V_charges_e": {"W": 1.91, "O": -0.72, "OH, on average": -0.5, "H₂O, on average": 0.16}, "ωB97M-V_spin_on_the_centre": 0.96, "most_positive_proton": {"on": "O", "ωB97M-V_charge_e": 0.447, "B3LYP-D4_bond_length_Å": 0.973}, "ωB97M-V_levels_eV": {"highest filled": -7.814, "lowest empty": 0.632}, "ωB97M-V_dipole_D": 13.62, "ωB97M-V_SMD_solvation_energy_kJ_per_mol": -193.9, "B3LYP-D4_zero_point_energy_kJ_per_mol": 240.3, "symmetry_number": 1, "searched": {"relaxations by the learned potential": 264, "constitutions ranked by DFT": 16, "forms that DFT began to relax": 6}, "other_forms": [{"form": "[WO(OH)₃(H₂O)]", "spin": "doublet", "shape": "trigonal bipyramidal", "donors": {"OH": 3, "O": 1, "H₂O": 1}, "free_energy_above_it_with_no_outer_waters_kJ_per_mol": {"ωB97M-V": -7.4, "PBE0-D3(BJ)": -13.0, "r²SCAN-D4": -7.8, "LC-ωPBE-D3(BJ)": -9.9}}], "forms_compared_with_outer_waters": {"about": "Each is from its own search, and as DFT left it. Their free energies are by ωB97M-V and the learned potential's vibrations, and are unsure by about 10 kJ/mol. ", "forms": [{"form": "[WO(OH)₃(H₂O)₂]", "spin": "doublet", "shape": "octahedral", "donors": {"O": 1, "OH": 3, "H₂O": 2}, "free_energy_kJ_per_mol": 0}, {"form": "[WO(OH)₃(H₂O)]", "spin": "doublet", "shape": "trigonal bipyramidal", "donors": {"OH": 3, "O": 1, "H₂O": 1}, "free_energy_kJ_per_mol": 18}]}, "its_clusters_with_outer_waters": [{"hydrogen_bonds_given_to_the_outer_waters": 7, "hydrogen_bonds_taken_from_them": 5, "ωB97M-V_charge_on_them_e": 0.14, "B3LYP-D4_bonds_to_the_centre_Å": {"O": [1.739], "OH": [1.958, 1.996, 2.005], "H₂O": [2.163, 2.355]}, "ωB97M-V_chemical_potential_less_that_with_no_outer_waters_kJ_per_mol": -19.6}, {"hydrogen_bonds_given_to_the_outer_waters": 7, "hydrogen_bonds_taken_from_them": 6, "ωB97M-V_charge_on_them_e": 0.01, "B3LYP-D4_bonds_to_the_centre_Å": {"O": [1.724], "OH": [1.959, 2.006, 2.019], "H₂O": [2.142, 2.411]}, "ωB97M-V_chemical_potential_less_that_with_no_outer_waters_kJ_per_mol": -17.7}]}, {"species": "C₄H₆O₆", "spin": "singlet", "the_ligands'_movable_protons_are_on": {"carboxyl O": 2, "alcohol O": 2}, "most_positive_proton": {"on": "O", "ωB97M-V_charge_e": 0.438, "B3LYP-D4_bond_length_Å": 0.977}, "ωB97M-V_most_negative_donor's_charge_e": -0.63, "ωB97M-V_levels_eV": {"highest filled": -10.452, "lowest empty": 0.773}, "ωB97M-V_dipole_D": 5.71, "ωB97M-V_SMD_solvation_energy_kJ_per_mol": -78.4, "B3LYP-D4_zero_point_energy_kJ_per_mol": 299.2, "symmetry_number": 1, "searched": {"relaxations by the learned potential": 220, "constitutions ranked by DFT": 1, "forms that DFT began to relax": 5}, "its_clusters_with_outer_waters": [{"hydrogen_bonds_given_to_the_outer_waters": 3, "hydrogen_bonds_taken_from_them": 6, "ωB97M-V_charge_on_them_e": 0.05, "ωB97M-V_chemical_potential_less_that_with_no_outer_waters_kJ_per_mol": 4.9}, {"hydrogen_bonds_given_to_the_outer_waters": 4, "hydrogen_bonds_taken_from_them": 5, "ωB97M-V_charge_on_them_e": 0.13, "ωB97M-V_chemical_potential_less_that_with_no_outer_waters_kJ_per_mol": 5.6}, {"hydrogen_bonds_given_to_the_outer_waters": 3, "hydrogen_bonds_taken_from_them": 4, "ωB97M-V_charge_on_them_e": 0.14, "ωB97M-V_chemical_potential_less_that_with_no_outer_waters_kJ_per_mol": -3.9}]}, {"species": "[WO(C₄H₄O₆)(OH)(H₂O)]", "spin": "doublet", "spins_tried": ["doublet"], "ωB97M-V_⟨S²⟩": 0.754, "coordination_number": 5, "shape": "distorted square pyramidal", "bonds_to_the_centre": [{"donor": "alcohol O of C₄H₄O₆", "B3LYP-D4_lengths_Å": [1.949], "ωB97M-V_bond_orders": [0.76]}, {"donor": "carboxyl O of C₄H₄O₆", "B3LYP-D4_lengths_Å": [2.035], "ωB97M-V_bond_orders": [0.53]}, {"donor": "O", "B3LYP-D4_lengths_Å": [1.715], "ωB97M-V_bond_orders": [1.79]}, {"donor": "OH", "B3LYP-D4_lengths_Å": [1.941], "ωB97M-V_bond_orders": [0.79]}, {"donor": "H₂O", "B3LYP-D4_lengths_Å": [2.115], "ωB97M-V_bond_orders": [0.39]}], "ωB97M-V_charges_e": {"W": 1.95, "C₄H₄O₆": -1.08, "O": -0.68, "H₂O": 0.25, "OH": -0.44}, "ωB97M-V_spin_on_the_centre": 0.95, "the_ligands'_movable_protons_are_on": {"alcohol O": 1, "carboxyl O": 1}, "most_positive_proton": {"on": "O", "ωB97M-V_charge_e": 0.461, "B3LYP-D4_bond_length_Å": 0.974}, "ωB97M-V_levels_eV": {"highest filled": -8.319, "lowest empty": 0.182}, "ωB97M-V_dipole_D": 16.72, "ωB97M-V_SMD_solvation_energy_kJ_per_mol": -216.3, "B3LYP-D4_zero_point_energy_kJ_per_mol": 354.2, "symmetry_number": 1, "searched": {"relaxations by the learned potential": 264, "constitutions ranked by DFT": 32, "forms that DFT began to relax": 9}, "other_forms": [{"form": "[WO(C₄H₅O₆)(OH)₂(H₂O)₂]", "spin": "doublet", "shape": "octahedral", "donors": {"carboxyl O of C₄H₅O₆": 1, "H₂O": 2, "OH": 2, "O": 1}, "the_ligands'_movable_protons_are_on": {"alcohol O": 2, "carboxyl O": 1}, "free_energy_above_it_with_no_outer_waters_kJ_per_mol": {"ωB97M-V": 4.4, "PBE0-D3(BJ)": 11.8, "r²SCAN-D4": 3.6, "LC-ωPBE-D3(BJ)": 12.1}}, {"form": "[W(C₄H₄O₆)(OH)₃(H₂O)]", "spin": "doublet", "shape": "octahedral", "donors": {"carboxyl O of C₄H₄O₆": 1, "alcohol O of C₄H₄O₆": 1, "H₂O": 1, "OH": 3}, "the_ligands'_movable_protons_are_on": {"alcohol O": 1, "carboxyl O": 1}, "free_energy_above_it_with_no_outer_waters_kJ_per_mol": {"ωB97M-V": 18.6, "PBE0-D3(BJ)": 19.1, "r²SCAN-D4": 8.9, "LC-ωPBE-D3(BJ)": 19.8}}], "B3LYP-D4_harmonic_wavenumbers_cm⁻¹": "41 46 68 81 103 121 152 171 201 213 225 227 247 273 283 313 327 366 405 449 467 502 530 575 590 616 655 684 716 730 802 839 908 921 969 1001 1025 1069 1140 1202 1225 1252 1272 1319 1321 1357 1378 1633 1732 1784 3066 3090 3594 3702 3707 3754 3779", "B3LYP-D4_atoms_Å": "W 0.000 0.000 0.000; O -0.058 -1.903 0.718; C 0.050 -2.901 -0.137; O 0.095 -4.072 0.194; C 0.130 -2.432 -1.596; O -0.052 -1.034 -1.651; C -0.940 -3.111 -2.456; O -2.245 -2.716 -2.087; C -0.681 -2.863 -3.949; O 0.403 -3.030 -4.471; O -1.739 -2.487 -4.655; H 1.125 -2.718 -1.976; H -0.864 -4.201 -2.316; O 1.573 0.678 0.084; O -0.903 0.508 1.845; O -1.238 1.253 -0.816; H -1.661 1.114 1.933; H -0.922 -0.122 2.587; H -1.647 1.942 -0.266; H -2.236 -1.765 -1.877; H -2.514 -2.421 -4.055", "forms_compared_with_outer_waters": {"about": "Each is from its own search, and as DFT left it. Their free energies are by ωB97M-V and the learned potential's vibrations, and are unsure by about 10 kJ/mol. ", "forms": [{"form": "[WO(C₄H₄O₆)(OH)(H₂O)]", "spin": "doublet", "shape": "square pyramidal", "donors": {"carboxyl O of C₄H₄O₆": 1, "alcohol O of C₄H₄O₆": 1, "O": 1, "H₂O": 1, "OH": 1}, "the_ligands'_movable_protons_are_on": {"alcohol O": 1, "carboxyl O": 1}, "free_energy_kJ_per_mol": 0}, {"form": "[WO(C₄H₅O₆)(OH)₂(H₂O)₂]", "spin": "doublet", "shape": "octahedral", "donors": {"carboxyl O of C₄H₅O₆": 1, "H₂O": 2, "OH": 2, "O": 1}, "the_ligands'_movable_protons_are_on": {"alcohol O": 2, "carboxyl O": 1}, "free_energy_kJ_per_mol": 6}]}, "its_clusters_with_outer_waters": [{"hydrogen_bonds_given_to_the_outer_waters": 4, "hydrogen_bonds_taken_from_them": 5, "ωB97M-V_charge_on_them_e": 0.12, "B3LYP-D4_bonds_to_the_centre_Å": {"alcohol O of C₄H₄O₆": [1.965], "carboxyl O of C₄H₄O₆": [2.043], "O": [1.716], "OH": [1.966], "H₂O": [2.044]}, "ωB97M-V_chemical_potential_less_that_with_no_outer_waters_kJ_per_mol": -32.7}], "the_first_cluster's_B3LYP-D4_atoms_Å": "W 0.000 0.000 0.000; O 0.236 -1.647 1.186; C -0.099 -2.824 0.715; O 0.065 -3.869 1.323; C -0.731 -2.760 -0.680; O -0.742 -1.425 -1.132; C -2.154 -3.334 -0.623; O -3.034 -2.557 0.153; C -2.734 -3.612 -2.014; O -2.065 -3.976 -2.963; O -4.049 -3.488 -2.116; H -0.125 -3.394 -1.350; H -2.082 -4.328 -0.149; O 1.552 0.461 -0.569; O -0.410 0.930 1.773; O -1.306 1.213 -0.830; H -1.211 1.567 1.870; H -0.445 0.353 2.630; H -1.484 2.102 -0.450; H -3.168 -1.645 -0.243; H -4.418 -3.177 -1.264; O -1.088 1.849 -3.525; H -2.019 2.050 -3.773; H -1.131 1.666 -2.558; O -0.793 -0.394 3.915; H -1.243 0.339 4.401; H -1.524 -0.968 3.582; O -3.279 -3.654 -5.520; H -2.890 -3.814 -4.635; H -4.136 -4.106 -5.491; O -3.992 -0.535 -3.581; H -4.523 -1.224 -4.008; H -3.039 -0.785 -3.730; O -2.900 -1.789 2.790; H -3.386 -2.430 3.331; H -2.843 -2.190 1.891; O -1.947 1.918 4.898; H -2.782 1.866 5.387; H -2.194 2.242 4.004; O -4.299 0.452 1.783; H -3.871 -0.317 2.221; H -4.239 0.244 0.826; O -1.329 -0.917 -3.805; H -1.142 0.049 -3.836; H -1.104 -1.163 -2.880; O -3.790 2.134 -4.229; H -3.996 1.190 -4.028; H -4.309 2.646 -3.591; O -3.661 -0.174 -0.863; H -3.922 -0.332 -1.799; H -2.836 0.367 -0.914; O -2.474 2.390 2.191; H -3.203 1.735 2.004; H -2.479 3.039 1.453; O -2.039 3.823 -0.109; H -2.732 4.147 -0.706; H -1.359 4.515 -0.108"}], "run_times": ["a search by a learned potential (OrbMol-v2, with a cheap continuum), with single points by B3LYP-D4 in C-PCM water in PySCF, 2 runs (3 to 14 atoms): 18 to 159 s each on 8 vCPUs (AMD EPYC, Intel Xeon).", "relaxation of the likeliest forms by B3LYP-D4 in C-PCM water, in PySCF, 2 runs (14 to 16 atoms): 200 to 306 s each on 8 vCPUs (AMD EPYC).", "a search by a learned potential (OrbMol-v2, with a cheap continuum), with single points and forces by B3LYP-D4 in C-PCM water in PySCF (17 atoms): 169 s on 8 vCPUs (Intel Xeon).", "relaxation of the likeliest forms by B3LYP-D4 in C-PCM water, in PySCF (3 atoms): 17 s on 4 vCPUs (AMD EPYC).", "vibrations by B3LYP-D4 in C-PCM water, in PySCF, 2 runs (3 to 11 atoms): 5 to 345 s each on 4 vCPUs (AMD EPYC).", "def2-TZVPD single points in PySCF, in four functionals in SMD water, and in ωB97M-V also in C-PCM and a vacuum, 10 runs (3 to 21 atoms): 11 to 1,456 s each on 4 vCPUs (AMD EPYC).", "vibrations by B3LYP-D4 in C-PCM water, in PySCF, 4 runs (14 to 24 atoms): 182 to 1,455 s each on 16 vCPUs (AMD EPYC, Intel Xeon).", "a search of outer waters by a learned potential (OrbMol-v2, with a cheap continuum), 9 runs (47 to 63 atoms): 587 to 1,494 s each on 32 vCPUs (AMD EPYC, Intel Xeon).", "relaxation with outer waters by B3LYP-D4 in C-PCM water, in PySCF, 11 runs (47 to 52 atoms): 500 to 2,383 s each on 16 vCPUs (AMD EPYC, Intel Xeon).", "a search of outer waters by a learned potential (OrbMol-v2, with a cheap continuum), with a closed-shell stand-in for the centre, 6 runs (47 to 63 atoms): 618 to 1,355 s each on 32 vCPUs (AMD EPYC, Intel Xeon).", "def2-TZVPD single points in PySCF, in three functionals in SMD water, 7 runs (47 to 52 atoms): 994 to 1,819 s each on 16 vCPUs (AMD EPYC, Intel Xeon).", "vibrations with outer waters by B3LYP-D4 in C-PCM water, in PySCF, 16 runs (50 to 57 atoms): 1,365 to 4,337 s each on 32 vCPUs (AMD EPYC, Intel Xeon).", "a search by a learned potential (OrbMol-v2, with a cheap continuum), with single points by B3LYP-D4 in C-PCM water in PySCF (16 atoms): 230 s on 16 vCPUs (AMD EPYC).", "a search by a learned potential (OrbMol-v2, with a cheap continuum), with single points and forces by B3LYP-D4 in C-PCM water in PySCF (27 atoms): 2,296 s on 16 vCPUs (Intel Xeon).", "relaxation of the likeliest forms by B3LYP-D4 in C-PCM water, in PySCF (27 atoms): 2,323 s on 16 vCPUs (Intel Xeon).", "def2-TZVPD single points in PySCF, in four functionals in SMD water, and in ωB97M-V also in C-PCM and a vacuum, 3 runs (24 to 27 atoms): 1,166 to 1,818 s each on 8 vCPUs (AMD EPYC).", "vibrations by B3LYP-D4 in C-PCM water, in PySCF (27 atoms): 1,446 s on 32 vCPUs (AMD EPYC).", "relaxation with outer waters by B3LYP-D4 in C-PCM water, in PySCF, 4 runs (57 to 63 atoms): 1,142 to 4,868 s each on 32 vCPUs (AMD EPYC).", "def2-TZVPD single points in PySCF, in three functionals in SMD water, 2 runs (57 to 63 atoms): 2,099 to 3,410 s each on 32 vCPUs (AMD EPYC)."]}